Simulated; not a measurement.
{"formula": "Li3WF7", "space_group": "R3m", "property": "effective masses", "method": {"name": "r²SCAN+U without spin–orbit coupling or phonons, as the bare bands' conductivity masses, averaged over each edge's carriers at 300 K", "program": "The DFT code and BoltzTraP2 26.3.1"}, "notes": ["A carrier's mass is the harmonic mean over directions.", "The distance to the next band is the least at one k-point, among the states within 0.1 eV of the edge.", "A density-of-states mass is that of one band with both spins which would hold as many carriers.", "Spin–orbit coupling on its heavy atoms can change the masses markedly.", "The moments are held in their order, which a real crystal may have lost at 300 K. Another order, even of nearly the same energy, can halve or double a heavy mass.", "These masses can depend strongly on the U, and with the same U two codes differed by a quarter in one of our tests. Real carriers in such a crystal may hop as small polarons, which are left out.", "Coordinates of k are in the reciprocal axes of the conventional cell.", "The remaining notes are on the crystal's structure and ground state.", "The gap in r²SCAN+U may be too narrow, but a U on Mo or W can also open a gap in a crystal that is really a metal.", "The magnetic orders were compared without spin–orbit coupling, which is strong on W, and can change which is lowest.", "r²SCAN+U can choose the wrong magnetic order, or give one to a crystal that really has none."], "caution": "Some of these results are doubtful; see the notes after them.", "structure": {"cell": {"a": 7.524, "c": 7.976}, "sites": [["Li", "9b", 0.1399, 0.8601, 0], ["W", "3a", 0, 0, 0.6787], ["F", "3a", 0, 0, 0.9382], ["F", "9b", 0.1515, 0.8485, 0.7588], ["F", "9b", 0.2139, 0.7861, 0.1925]], "relaxed_in": "r²SCAN+U (U = 3 eV on W)", "starting_structure": "a calculated one from the Alexandria database"}, "values": {"electron_mass_mₑ": 2.5, "electron_masses_by_direction_mₑ": {"in the ab plane": 2.9, "along c": 1.9}, "electron_density_of_states_mass_mₑ": 1.5, "effective_density_of_conduction_states_at_300_K_per_cm3": 4.6e+19, "conduction_bottom_at": "zone-boundary point k = (0, 1, 0.5)", "distance_to_the_next_conduction_band_of_its_spin_eV": 1.94, "distance_to_the_conduction_bottom_of_the_other_spin_eV": 0.8, "hole_mass_mₑ": 37, "hole_masses_by_direction_mₑ": {"in the ab plane": 34, "along c": 46}, "hole_density_of_states_mass_mₑ": 21, "effective_density_of_valence_states_at_300_K_per_cm3": 2.4e+21, "valence_top_at": "zone-boundary point k = (0.5, 0.5, 0)", "distance_to_the_next_valence_band_of_its_spin_eV": 0.0, "distance_to_the_valence_top_of_the_other_spin_eV": 2.91}, "ground_state": {"method": "r²SCAN+U", "program": "dft", "energy_above_hull_meV_per_atom": 55, "magnetic_order": "ferromagnetic", "kind_of_order_is_decided_in_this_method": false}, "notes_on_the_results": {"notes": ["The remaining notes are on the crystal's structure and ground state.", "The magnetic order is undecided, since the lowest states are too close to rank with confidence.", "The gap depends on the order: in r²SCAN+U and on the same k-points, another state, with opposed spins and no net moment, has a gap that is 0.15 eV wider."], "on_the_method": {"known_error": "We have no test on magnets or on bands as narrow as its holes', whose masses depend strongly on the functional and the U, and whose real carriers often hop as small polarons."}}, "run_times": {"this_property": ["r²SCAN+U single point with band energies, 4 runs (11 atoms, 432 k-points, spin-polarised): from 17 s (bands at 60 k-points) to 47 s (bands at 320 k-points) on 16 vCPUs (Intel Xeon), summing to 2.0 min.", "BoltzTraP2, band interpolation and Boltzmann transport (11 atoms, 3 bands, 110 irreducible k-points): 4 s on 4 vCPUs (AMD EPYC).", "Together these used 33 vCPU-minutes."]}}